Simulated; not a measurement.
{"formula": "MoN", "space_group": "Pm-3m", "property": "electric field gradients and quadrupole couplings", "method": {"name": "r²SCAN", "program": "dft", "known_error": "In our tests on 74 crystals, 83 quadrupole couplings of various elements lay typically 10% from the measured ones, and within 25% four times in five, though small ones can be far off."}, "notes": ["The gradients are for atoms at rest. Vzz is the tensor's principal value of largest size. A coupling is the size of eQVzz/h, for the isotope's tabulated quadrupole moment Q (Stone, IAEA, INDC(NDS)-0833, 2021)."], "caution": "Some of these results are doubtful; see the notes after them.", "values": {"sites": {"Mo": {"Vzz_1e21_V_per_m2": 2.1, "asymmetry": 0.0, "isotope": "95Mo", "quadrupole_coupling_size_MHz": 1.12, "highest_NQR_line_MHz": 0.335}, "N": {"Vzz_1e21_V_per_m2": 1.2, "asymmetry": 0.0, "Vzz_axis": "along ⟨100⟩", "isotope": "14N", "quadrupole_coupling_size_MHz": 0.592, "highest_NQR_line_MHz": 0.444}}}, "structure": {"cell": {"a": 4.094}, "sites": [["Mo", "3c", 0, 0.5, 0.5], ["N", "3d", 0.5, 0, 0]], "relaxed_in": "r²SCAN", "starting_structure": "a calculated one from the Alexandria database"}, "ground_state": {"method": "r²SCAN", "program": "dft", "energy_above_hull_meV_per_atom": 102, "magnetic_order": "none"}, "notes_on_the_results": {"notes": ["Among the atoms of N, Vzz lies along 3 different directions.", "By Löwdin's projections, N's p orbital along the axis of Vzz holds 1.31 electrons, and the two across it 1.38 each on average. These counts move charge from anions to cations, so they compare only between sites with like neighbours, and to about 0.03 electron. In our tests an imbalance of under 0.2 electron followed the gradient poorly.", "At Mo, a coarser mesh of k-points may change the gradient by up to a quarter, or by 0.04 × 10²¹ V/m² where it is small.", "The remaining notes are on the crystal's structure and ground state.", "Another structure of this formula, a measured one (COD 1532798) in space group P6_3mc, lies 69 meV per atom below the crystal."]}, "run_times": {"this_property": ["r²SCAN single point with electric field gradients, 2 runs (6 atoms): 6 s (2,916 k-points) and 9 s (5,488 k-points) on 4 vCPUs (AMD EPYC).", "r²SCAN single point (6 atoms, 1,372 k-points): 5 s on 4 vCPUs (AMD EPYC).", "Together these used 80 vCPU-seconds."]}}